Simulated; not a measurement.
{"formula": "La6Sb5Te", "space_group": "C2/m", "property": "plasma frequency and Fermi velocity", "method": {"name": "r²SCAN+rVV10", "program": "The DFT code and BoltzTraP2 26.3.1", "known_error": "In our tests on 28 metals, its plasma frequencies missed the measured ones by 13% in the median and were mostly too high, most of all in the magnets Fe and FeSn, at 1.7 and 2.6 times the measured."}, "notes": ["BoltzTraP2 interpolated the bands from 424 irreducible k-points. The sums over the Fermi surface are at 300 K, without spin–orbit coupling. The plasma frequency is Drude's, unscreened. All electrons are taken to have one mean free path λ, which isn't calculated. Correlations that make electrons heavier are left out."], "structure": {"cell": {"a": 7.986, "b": 13.818, "c": 7.986, "beta": 109.42}, "sites": [["La", "4i", 0.2462, 0, 0.7524], ["La", "8j", 0.2467, 0.1689, 0.2471], ["Sb", "2a", 0, 0, 0], ["Sb", "4g", 0, 0.3349, 0], ["Sb", "4h", 0, 0.167, 0.5], ["Te", "2d", 0, 0.5, 0.5]], "relaxed_in": "r²SCAN+rVV10", "starting_structure": "a calculated one from the Alexandria database"}, "values": {"plasma_frequency_eV": 2.64, "rms_fermi_velocity_1e5_m_per_s": 6.26, "resistivity_times_mean_free_path_1e-16_ohm_m2": 44.8, "lowest_plasma_frequency_eV": 2.58, "highest_plasma_frequency_eV": 2.69, "resistivity_times_mean_free_path_along_best_axis_1e-16_ohm_m2": 42.4, "resistivity_times_mean_free_path_along_worst_axis_1e-16_ohm_m2": 47.4}, "ground_state": {"method": "r²SCAN+rVV10", "program": "dft", "energy_above_hull_meV_per_atom": 0, "magnetic_order": "none"}, "notes_on_the_results": {"notes": ["The plasma frequency is 2.69 eV at 5° from the normal to the bc plane, 2.64 along b and 2.58 at 5° from c, with a root mean square of 2.64. On their own k-mesh, these sums have 0.24 states per eV and atom at the Fermi level.", "The resistivity times λ is 42.4 × 10⁻¹⁶ Ω m² at 4° from the normal to the bc plane, 45.0 along b and 47.4 at 4° from c, with a harmonic mean of 44.8."]}, "run_times": {"this_property": ["r²SCAN+rVV10 single point with band energies, 5 runs (12 atoms, 5×5×5 k-mesh): from 22 s (bands at 60 k-points) to 49 s (bands at 320 k-points) on 16 vCPUs (AMD EPYC), summing to 3.0 min.", "BoltzTraP2, band interpolation and Boltzmann transport, 3 runs (12 atoms, 3 bands): from 3 s (60 irreducible k-points) to 4 s (159 irreducible k-points) on 4 vCPUs (AMD EPYC), summing to 10 s.", "Together these used 48 vCPU-minutes."]}}